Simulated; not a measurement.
{"material": "amorphous SiO₂/largely crystalline HfO₂ with an oxide layer of 50% Hg and 50% Sc", "family": "dipole layers between amorphous silica and largely crystalline hafnia", "design": {"dopant": "Sc", "codopant": "Hg", "share": 50}, "added_cations_1e14_per_cm2": {"Hg": 3.63, "Sc": 3.63}, "method": "Learned potentials made this structure. NEP89 quenched the two films, and PET-MAD relaxed them, and then, with every mass set to 25 u, melted the middle of the stack at 5000 K, held it at 3200 K for 4.5 ps, cooled it to 1400 K in 9 ps and then to 100 K, and relaxed it. r²SCAN at 500 eV (PAW, Γ point, dipole correction) then relaxed it for up to 12 steps, towards 0.12 eV/Å. Atoms tagged 0 stayed where the potentials put them, and those tagged 2 moved as one body. The undoped stacks' and crystalline oxides' values were calculated beforehand in the DFT code, with the same PAW files. A threshold shift is the vacuum step of a blank, which is the same stack with a layer of HfO₂, less this stack's.", "check_against_measurements": "This method missed its check: for six elements, differences between mean shifts were 0.32 V off, where 0.25 was allowed and predicting no change gives 0.44. That supports a large change's direction, and not its size. The other quantities are unchecked. No measured shift was compared for Hg. Measured with Sc alone, in other stacks: −0.05 V for a whole film of its oxide, with fixed charge taken out (Adachi et al., ECS Transactions 11(4), 157, 2007).", "limits": "There is no silicon channel, gate metal or fixed charge, and the layer was put at the interface by hand. The potentials have no explicit long-range electrostatics. PET-MAD's energies favour large dipoles more than r²SCAN's do, so it probably exaggerates differences between layers. The slab's free faces can set its gap. The melt's height is fixed by an assumed volume for each oxide, which the added thickness mostly repeats.", "note": "This is one small glass. Its step scatters from glass to glass by 0.6 to 1.2 V, depending on the layer, so only the mean of many is a prediction. A state's shares are as the DFT code divides it among the atoms, and another division would give other shares.", "zero_of_the_shifts": "The blank only adds HfO₂ to HfO₂, which should shift nothing, yet its vacuum step lies 0.26 ± 0.05 V from that of the stack with no layer, for an unknown cause. So the zero of these shifts is unsure by about that much, and those from the blank were mostly more negative than the measured ones.", "r2SCAN": {"vacuum_step_hafnia_less_silica_eV": -1.454, "slab_gap_eV": 1.001, "highest_filled_state_shares": {"O": 0.59, "Si": 0.14, "Hf": 0.0, "Hg": 0.26, "Sc": 0.0}, "lowest_empty_state_shares": {"O": 0.95, "Si": 0.01, "Hf": 0.02, "Hg": 0.02, "Sc": 0.01}, "threshold_shift_V": -0.105, "largest_force_left_eV_per_angstrom": 0.696, "dopants": {"Hg": {"effective_coordination_number": 1.83, "oxygen_bond_angstrom": 2.06, "share_of_its_oxygens_on_Si": 0.57, "share_of_its_oxygens_on_Hf": 0.14}, "Sc": {"effective_coordination_number": 4.78, "oxygen_bond_angstrom": 2.067, "share_of_its_oxygens_on_Si": 0.24, "share_of_its_oxygens_on_Hf": 0.76}}, "Si_O_Si_bridges": 40, "oxygens_on_one_Si": 15, "O_O_bonds": 0}, "structure_from_the_learned_potentials": {"cell_angstrom": [10.5, 10.5, 29.0], "elements": "O O Si O O O O Si Si O O Si O O O Si O O Si Si Si O O Si O O O Si O O Si Si O O O O O Si Si O O O Si Si O O Si O O Si O O O O O O O O O Si O Si Si O O O O Si Si O O Si O Hf O Hf O Hf Hf O O Hf Hf O O O O Hf O O O O O O O Hf O Hf O Hf O Hf O O Hf O O Hf O O O Hf O Hf O O O O O Hf O O O Hf O O O O Hf Hf O Hf Hf Hf O O O Hf O O O O O Hf Hg Sc Hg Hg O O O O O O O O Sc O Sc O Hg Sc", "tags": "011101000101001110010010000011001100010010101110111010100001101011110111112211121121222211222112111112122111222222221111121112121221121222211222111111111111111111", "positions_angstrom": [[2.293, 9.936, 7.218], [7.815, 0.794, 10.049], [4.587, 3.196, 16.704], [2.457, 6.052, 10.457], [10.026, 10.475, 7.423], [8.486, 1.794, 15.836], [7.614, 9.796, 6.114], [3.198, 8.731, 6.624], [0.568, 2.601, 8.691], [2.904, 3.192, 13.507], [9.346, 1.275, 5.326], [5.038, 8.688, 11.184], [1.461, 1.271, 8.699], [9.196, 4.045, 5.458], [7.588, 3.166, 13.958], [6.878, 7.002, 9.412], [5.816, 6.497, 14.835], [6.15, 9.936, 8.27], [1.002, 10.329, 8.118], [6.945, 3.73, 12.601], [3.392, 6.002, 7.5], [3.493, 7.612, 7.776], [5.618, 7.862, 12.522], [0.441, 7.893, 5.823], [5.853, 1.203, 6.308], [0.282, 7.858, 7.465], [1.754, 5.787, 7.566], [6.083, 5.442, 6.765], [8.145, 8.076, 9.248], [5.549, 10.223, 10.734], [0.398, 6.431, 8.275], [9.341, 2.633, 6.247], [6.808, 5.366, 12.679], [3.52, 3.724, 10.98], [2.081, 8.043, 5.551], [0.166, 2.857, 7.149], [4.703, 9.292, 6.142], [2.818, 4.604, 9.832], [6.062, 10.117, 6.653], [10.09, 9.16, 5.242], [5.424, 3.178, 12.537], [6.029, 2.026, 8.769], [5.624, 6.361, 13.204], [9.2, 10.286, 6.018], [3.452, 8.772, 11.417], [1.499, 3.777, 9.302], [3.173, 8.186, 19.072], [9.614, 5.577, 7.68], [9.619, 1.115, 11.783], [3.964, 3.878, 12.536], [9.731, 2.538, 9.59], [6.267, 6.156, 8.208], [7.833, 6.047, 10.362], [4.55, 5.86, 6.299], [5.562, 7.692, 10.017], [10.116, 6.56, 5.311], [7.469, 5.895, 5.992], [5.995, 3.833, 6.769], [8.076, 2.392, 7.227], [6.337, 0.51, 9.504], [7.476, 8.095, 17.493], [9.087, 5.544, 6.103], [8.74, 1.946, 10.736], [3.85, 4.76, 8.47], [9.34, 7.847, 11.778], [4.215, 5.51, 12.934], [4.63, 3.321, 18.361], [9.027, 7.199, 10.384], [6.465, 2.39, 7.251], [7.841, 3.16, 11.363], [10.493, 6.706, 9.796], [7.065, 2.194, 15.184], [8.597, 5.469, 17.154], [1.185, 10.486, 19.509], [4.738, 0.49, 21.748], [8.23, 1.751, 23.327], [6.495, 1.989, 20.087], [0.772, 6.429, 19.737], [1.29, 3.277, 19.255], [6.476, 2.902, 23.756], [2.934, 4.269, 20.115], [7.62, 6.906, 15.839], [9.976, 4.337, 22.225], [5.09, 0.286, 18.179], [4.737, 5.739, 21.743], [9.983, 0.461, 23.702], [1.227, 0.495, 21.744], [4.732, 6.999, 23.325], [3.277, 8.39, 17.461], [3.672, 1.935, 16.246], [9.986, 8.152, 23.754], [8.233, 8.467, 21.941], [4.735, 8.466, 21.936], [6.86, 9.788, 20.137], [6.114, 3.117, 16.151], [4.731, 1.751, 23.328], [6.531, 4.885, 19.937], [4.63, 5.441, 19.398], [9.19, 6.169, 14.751], [8.25, 1.132, 19.742], [1.97, 6.597, 15.928], [1.228, 1.752, 23.326], [1.193, 8.306, 19.018], [1.227, 3.219, 21.935], [1.229, 7.002, 23.321], [3.033, 9.547, 20.054], [6.276, 0.939, 14.573], [2.1, 2.958, 15.367], [6.487, 0.461, 23.699], [4.73, 3.213, 21.933], [2.98, 5.71, 23.687], [9.983, 9.589, 22.228], [8.226, 5.745, 21.744], [2.979, 4.332, 22.222], [8.228, 3.218, 21.937], [1.222, 5.742, 21.741], [9.872, 9.778, 20.145], [10.152, 4.443, 20.144], [7.979, 8.459, 14.736], [8.385, 4.872, 19.05], [9.386, 6.882, 19.291], [2.98, 8.149, 23.753], [10.417, 1.694, 19.494], [6.099, 9.121, 18.52], [8.452, 0.141, 18.042], [6.481, 5.71, 23.7], [8.564, 2.926, 18.49], [6.48, 8.151, 23.758], [0.122, 5.769, 16.282], [6.486, 9.585, 22.23], [8.238, 0.494, 21.746], [4.663, 1.581, 19.536], [9.904, 1.558, 17.187], [6.479, 4.336, 22.227], [3.684, 8.436, 14.978], [9.978, 2.903, 23.754], [2.98, 0.46, 23.695], [8.232, 6.999, 23.329], [2.979, 2.901, 23.752], [1.063, 2.792, 17.361], [2.88, 6.689, 19.677], [1.232, 8.469, 21.931], [9.977, 5.711, 23.697], [2.983, 9.585, 22.228], [4.969, 9.972, 14.925], [9.536, 7.848, 13.746], [1.953, 7.021, 12.343], [10.244, 1.355, 13.613], [0.714, 4.327, 15.127], [0.956, 5.237, 18.167], [3.648, 4.388, 16.046], [10.289, 7.879, 16.499], [0.534, 10.361, 17.591], [2.549, 1.638, 19.538], [4.879, 7.848, 19.352], [1.04, 8.183, 13.829], [3.966, 6.54, 16.082], [5.085, 5.97, 17.591], [1.754, 8.536, 15.898], [0.7, 1.378, 15.335], [1.876, 9.248, 10.077], [9.53, 8.726, 18.193]]}, "structure_after_r2SCAN": {"cell_angstrom": [10.5, 10.5, 29.0], "elements": "O O Si O O O O Si Si O O Si O O O Si O O Si Si Si O O Si O O O Si O O Si Si O O O O O Si Si O O O Si Si O O Si O O Si O O O O O O O O O Si O Si Si O O O O Si Si O O Si O Hf O Hf O Hf Hf O O Hf Hf O O O O Hf O O O O O O O Hf O Hf O Hf O Hf O O Hf O O Hf O O O Hf O Hf O O O O O Hf O O O Hf O O O O Hf Hf O Hf Hf Hf O O O Hf O O O O O Hf Hg Sc Hg Hg O O O O O O O O Sc O Sc O Hg Sc", "tags": "011101000101001110010010000011001100010010101110111010100001101011110111112211121121222211222112111112122111222222221111121112121221121222211222111111111111111111", "positions_angstrom": [[2.293, 9.936, 7.218], [7.845, 0.756, 10.005], [5.046, 2.924, 16.594], [2.52, 5.976, 10.455], [10.026, 10.475, 7.423], [8.999, 1.721, 15.659], [7.614, 9.796, 6.114], [3.198, 8.731, 6.624], [0.568, 2.601, 8.691], [3.18, 3.091, 13.382], [9.346, 1.275, 5.326], [5.083, 8.683, 11.196], [1.461, 1.271, 8.699], [9.196, 4.045, 5.458], [7.921, 3.173, 13.863], [6.904, 6.987, 9.406], [6.064, 6.361, 14.759], [6.15, 9.936, 8.27], [1.002, 10.329, 8.118], [7.172, 3.722, 12.548], [3.392, 6.002, 7.5], [3.493, 7.612, 7.776], [5.698, 7.854, 12.549], [0.441, 7.893, 5.823], [5.853, 1.203, 6.308], [0.282, 7.858, 7.465], [1.754, 5.787, 7.566], [6.083, 5.442, 6.765], [8.164, 8.078, 9.285], [5.592, 10.212, 10.742], [0.398, 6.431, 8.275], [9.341, 2.633, 6.247], [7.04, 5.352, 12.623], [3.716, 3.678, 10.893], [2.081, 8.043, 5.551], [0.166, 2.857, 7.149], [4.703, 9.292, 6.142], [2.878, 4.537, 9.817], [6.062, 10.117, 6.653], [10.09, 9.16, 5.242], [5.662, 3.142, 12.526], [6.029, 2.026, 8.769], [5.833, 6.317, 13.127], [9.2, 10.286, 6.018], [3.506, 8.781, 11.445], [1.532, 3.741, 9.338], [4.08, 8.198, 18.833], [9.614, 5.577, 7.68], [9.597, 0.994, 11.779], [4.21, 3.839, 12.423], [9.764, 2.5, 9.593], [6.267, 6.156, 8.208], [7.868, 6.005, 10.317], [4.55, 5.86, 6.299], [5.597, 7.66, 10.052], [10.116, 6.56, 5.311], [7.469, 5.895, 5.992], [5.995, 3.833, 6.769], [8.076, 2.392, 7.227], [6.347, 0.51, 9.492], [8.246, 7.832, 17.504], [9.087, 5.544, 6.103], [8.79, 1.869, 10.704], [3.85, 4.76, 8.47], [9.321, 7.762, 11.829], [4.44, 5.452, 12.86], [5.149, 3.129, 18.247], [9.042, 7.168, 10.39], [6.465, 2.39, 7.251], [7.971, 3.144, 11.28], [10.515, 6.705, 9.806], [7.56, 2.108, 15.04], [9.186, 5.326, 17.065], [1.846, 10.368, 19.243], [5.448, 0.321, 21.509], [8.94, 1.583, 23.088], [7.099, 2.0, 19.946], [1.729, 6.166, 19.475], [1.936, 3.076, 19.044], [7.186, 2.734, 23.517], [3.446, 4.28, 19.862], [7.923, 6.635, 15.875], [10.686, 4.168, 21.986], [5.826, 0.424, 17.828], [5.447, 5.571, 21.503], [10.693, 0.292, 23.462], [1.936, 0.326, 21.504], [5.442, 6.83, 23.085], [3.295, 8.367, 17.326], [4.124, 1.703, 16.073], [10.695, 7.984, 23.515], [8.943, 8.299, 21.702], [5.444, 8.298, 21.696], [7.417, 9.833, 19.896], [6.574, 2.919, 16.061], [5.44, 1.583, 23.088], [7.227, 4.734, 19.718], [5.32, 5.08, 19.154], [9.506, 6.112, 14.685], [8.83, 1.179, 19.625], [2.424, 6.488, 15.499], [1.937, 1.584, 23.087], [1.944, 8.159, 18.683], [1.936, 3.05, 21.695], [1.939, 6.834, 23.082], [3.768, 9.499, 19.798], [6.83, 0.808, 14.435], [2.511, 2.745, 15.219], [7.196, 0.293, 23.46], [5.439, 3.045, 21.693], [3.689, 5.541, 23.447], [10.692, 9.42, 21.988], [8.935, 5.576, 21.504], [3.688, 4.164, 21.983], [8.937, 3.049, 21.697], [1.931, 5.574, 21.502], [10.668, 9.474, 19.906], [10.926, 4.275, 19.906], [8.112, 8.284, 14.873], [9.115, 4.798, 18.956], [10.312, 6.674, 19.149], [3.69, 7.981, 23.513], [11.058, 1.505, 19.339], [7.136, 9.424, 18.048], [8.983, 0.066, 17.912], [7.19, 5.541, 23.461], [9.222, 2.833, 18.354], [7.19, 7.983, 23.518], [0.614, 5.636, 16.045], [7.195, 9.416, 21.991], [8.948, 0.326, 21.506], [5.325, 1.296, 19.459], [10.434, 1.413, 16.988], [7.188, 4.168, 21.987], [4.23, 8.469, 15.509], [10.687, 2.735, 23.515], [3.69, 0.292, 23.455], [8.941, 6.831, 23.089], [3.689, 2.732, 23.513], [1.606, 2.576, 17.18], [3.841, 6.706, 19.435], [1.942, 8.3, 21.691], [10.686, 5.542, 23.457], [3.693, 9.416, 21.988], [5.54, 9.949, 15.07], [9.675, 7.859, 13.751], [1.973, 6.925, 12.187], [10.653, 1.268, 13.404], [1.052, 4.068, 15.032], [1.711, 5.096, 17.834], [4.107, 4.143, 15.967], [10.819, 7.77, 16.304], [1.074, 10.216, 17.369], [3.226, 1.515, 19.349], [5.638, 8.227, 18.468], [1.226, 8.211, 13.655], [4.359, 6.171, 15.949], [5.692, 5.812, 17.417], [2.014, 8.47, 15.55], [1.183, 1.142, 15.097], [1.876, 9.214, 10.086], [10.199, 8.454, 18.092]]}, "run_times": ["melt and quench of 2 cells with the learned potential PET-MAD, 64 runs (162 atoms): 2,800 to 8,957 s each on 4 vCPUs (AMD EPYC, Intel Xeon).", "r²SCAN relaxation, 122 runs (162 atoms): 133 to 1,452 s each on 16 vCPUs (AMD EPYC, Intel Xeon).", "HSE06 single point, 2 runs (162 atoms): 422 to 810 s each on 16 vCPUs (AMD EPYC, Intel Xeon)."]}